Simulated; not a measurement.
{"formula": "WMoS4", "space_group": "P-6m2", "property": "Raman spectrum", "method": {"name": "harmonic modes at Γ, from force constants by displacements in r²SCAN+rVV10, and Born charges and Raman tensors by perturbation theory in r²SCAN, with Placzek's formula for a powder's areas at 532 nm and 300 K, off resonance", "program": "The DFT code, with our own scripts for the modes, their symmetries and their areas", "known_error": "In our tests on 40 insulators, half of 110 measured Raman lines were met within 1.4%, and nine in ten within 7%; the line of largest area was the one that is measured strongest in 8 of 10 crystals (whose spectra we took from memory), and no efficiency was set against a measured one."}, "notes": ["Strongest means of largest area. Widths aren't calculated, and a narrow line may stand taller.", "Only a few kinds of bond are examined in naming a mode's motion, so it may also stretch others.", "Polar modes are given at their transverse frequencies, with only the Raman area that is scattered within about 15 cm⁻¹ of those. Their longitudinal and oblique waves scatter at other frequencies, and are left out of the lines, the total and the shares.", "The values leave out spin–orbit coupling."], "caution": "Some of these results are doubtful; see the notes after them.", "values": {"lines_allowed_by_symmetry": 7, "strongest_line_cm-1": 424, "strongest_line_percent_of_area": 31, "strongest_line_efficiency_1e-9_per_cm_per_sr": 1200, "total_efficiency_1e-9_per_cm_per_sr": 4000, "lines": [{"frequency_cm-1": 28, "symmetry": "E′", "area_percent_of_strongest": null, "kinetic_energy_and_motion": "Mo 37%, S 34%, W 29%"}, {"frequency_cm-1": 286, "symmetry": "E″", "area_percent_of_strongest": "<1", "kinetic_energy_and_motion": "S 100%; stretches Mo–S"}, {"frequency_cm-1": 297, "symmetry": "E″", "area_percent_of_strongest": "<1", "kinetic_energy_and_motion": "S 100%; stretches W–S"}, {"frequency_cm-1": 356, "symmetry": "E′", "area_percent_of_strongest": 89, "kinetic_energy_and_motion": "S 74%, W 26%; stretches W–S"}, {"frequency_cm-1": 384, "symmetry": "E′", "area_percent_of_strongest": 93, "kinetic_energy_and_motion": "S 60%, Mo 40%; stretches Mo–S"}, {"frequency_cm-1": 412, "symmetry": "A1′", "area_percent_of_strongest": 43, "kinetic_energy_and_motion": "S 100%; stretches Mo–S"}, {"frequency_cm-1": 424, "symmetry": "A1′", "area_percent_of_strongest": 100, "kinetic_energy_and_motion": "S 100%; stretches W–S"}], "optical_modes_by_where_symmetry_allows_them": {"Raman": "2A1′ + 2E″", "infrared": "3A2″", "Raman and infrared": "3E′"}, "mean_electronic_permittivity": 11.21}, "structure": {"cell": {"a": 3.171, "c": 12.464}, "sites": [["W", "1a", 0, 0, 0], ["Mo", "1d", "1/3", "2/3", 0.5], ["S", "2g", 0, 0, 0.3751], ["S", "2h", "1/3", "2/3", 0.1253]], "relaxed_in": "r²SCAN+rVV10", "starting_structure": "a calculated one from the Alexandria database"}, "ground_state": {"method": "r²SCAN+rVV10", "program": "dft", "energy_above_hull_meV_per_atom": 0, "magnetic_order": "none"}, "notes_on_the_results": {"notes": ["Its lines under 50 cm⁻¹ aren't counted among the strongest, in the shares or in the efficiencies. They lie close to the laser's own line, and their areas go nearly as the inverse square of an unsure frequency. As calculated, and in percent of the strongest line above 50 cm⁻¹, the area is 19 at 28 cm⁻¹.", "The line at 384 cm⁻¹ is 93% as strong as the strongest, so a small error could make them change places.", "In the vibration at 424 cm⁻¹, with the largest move of an atom taken as 0.1 Å, the first-order changes of length include +0.02 Å for Mo–S (2.40 Å long) and +0.06 Å for W–S (2.41 Å long).", "For the three strongest lines above 50 cm⁻¹, the sites with at least 15% of the kinetic energy are: S2 (94%) in the A1′ line at 424 cm⁻¹; S1 (60%) and Mo (40%) in the E′ line at 384 cm⁻¹; S2 (74%) and W (26%) in the E′ line at 356 cm⁻¹. An element's sites are numbered in the structure's order.", "With a least direct gap of only 1.58 eV in r²SCAN+rVV10, the Raman strengths are rough, and in our test a gap of 1.2 eV gave ZnO the wrong strongest line. They grow fast as a gap narrows, so any error in the gap shows in them, and a laser of 2.33 eV that is near the real gap, or above it, gives other strengths, by resonance.", "A separate calculation of its harmonic spectrum, by frozen waves, found no imaginary mode at its own wavevectors.", "The remaining notes are on the crystal's structure and ground state.", "The crystal's relaxation began in space group P3m1 with 6 atoms in the primitive cell, and ended within 0.03 Å of the higher symmetry of space group P-6m2.", "At its size, the gap in r²SCAN+rVV10 is typically 20 to 40% too narrow, by our tests, and can be under half the real one."]}, "run_times": {"this_property": ["r²SCAN+rVV10 finite-difference Γ-point phonons with their ground state (6 atoms, 225 k-points): 67 s on 16 vCPUs (AMD EPYC).", "r²SCAN DFPT permittivity and Born charges with their ground state (6 atoms, 225 k-points, 4,704-point non-uniform k-mesh for the field's response in a reduced basis): 8.3 min on 16 vCPUs (AMD EPYC).", "r²SCAN DFPT Raman tensors and χ⁽²⁾ with their ground state (6 atoms, 98 k-points, 432-point k-mesh for the density and further k-points of its own for the field's response): 37 s on 16 vCPUs (AMD EPYC).", "Together these used 2.7 vCPU-hours."]}}